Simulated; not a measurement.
{"material": "amorphous SiO₂/largely crystalline HfO₂ with an oxide layer of 75% W and 25% Mo", "family": "dipole layers between amorphous silica and largely crystalline hafnia", "design": {"dopant": "W", "codopant": "Mo", "share": 25}, "added_cations_1e14_per_cm2": {"Mo": 1.81, "W": 5.44}, "method": "Learned potentials made this structure. NEP89 quenched the two films, and PET-MAD relaxed them, and then, with every mass set to 25 u, melted the middle of the stack at 5000 K, held it at 3200 K for 4.5 ps, cooled it to 1400 K in 9 ps and then to 100 K, and relaxed it. r²SCAN at 500 eV (PAW, Γ point, dipole correction) then relaxed it for up to 12 steps, towards 0.12 eV/Å. Atoms tagged 0 stayed where the potentials put them, and those tagged 2 moved as one body. The undoped stacks' and crystalline oxides' values were calculated beforehand in the DFT code, with the same PAW files. A threshold shift is the vacuum step of a blank, which is the same stack with a layer of HfO₂, less this stack's.", "check_against_measurements": "This method missed its check: for six elements, differences between mean shifts were 0.32 V off, where 0.25 was allowed and predicting no change gives 0.44. That supports a large change's direction, and not its size. The other quantities are unchecked. No measured shift was compared for Mo. No measured shift was compared for W.", "limits": "There is no silicon channel, gate metal or fixed charge, and the layer was put at the interface by hand. The potentials have no explicit long-range electrostatics. PET-MAD's energies favour large dipoles more than r²SCAN's do, so it probably exaggerates differences between layers. The slab's free faces can set its gap. The melt's height is fixed by an assumed volume for each oxide, which the added thickness mostly repeats.", "note": "This is one small glass. Its step scatters from glass to glass by 0.6 to 1.2 V, depending on the layer, so only the mean of many is a prediction. A state's shares are as the DFT code divides it among the atoms, and another division would give other shares.", "zero_of_the_shifts": "The blank only adds HfO₂ to HfO₂, which should shift nothing, yet its vacuum step lies 0.26 ± 0.05 V from that of the stack with no layer, for an unknown cause. So the zero of these shifts is unsure by about that much, and those from the blank were mostly more negative than the measured ones. This layer's mean shift is negative from the blank and positive from the stack with no layer, so the calculation doesn't show which way it moves a threshold.", "threshold_shift_of_all_cells_V": {"mean": -0.197, "standard_error": 0.074, "cells": 125, "mean_from_the_stack_with_no_layer": 0.069}, "r2SCAN": {"vacuum_step_hafnia_less_silica_eV": -1.161, "slab_gap_eV": 2.788, "highest_filled_state_shares": {"O": 0.95, "Si": 0.0, "Hf": 0.05, "W": 0.0, "Mo": 0.0}, "lowest_empty_state_shares": {"O": 0.38, "Si": 0.0, "Hf": 0.05, "W": 0.56, "Mo": 0.01}, "threshold_shift_V": -0.208, "largest_force_left_eV_per_angstrom": 0.106, "dopants": {"Mo": {"effective_coordination_number": 3.86, "oxygen_bond_angstrom": 1.757, "share_of_its_oxygens_on_Si": 0.38, "share_of_its_oxygens_on_Hf": 0.38}, "W": {"effective_coordination_number": 4.46, "oxygen_bond_angstrom": 1.827, "share_of_its_oxygens_on_Si": 0.16, "share_of_its_oxygens_on_Hf": 0.52}}, "Si_O_Si_bridges": 44, "oxygens_on_one_Si": 8, "O_O_bonds": 0}, "structure_from_the_learned_potentials": {"cell_angstrom": [10.5, 10.5, 31.0], "elements": "O O Si O O O O Si Si O O Si O O O Si O O Si Si Si O O Si O O O Si O O Si Si O O O O O Si Si O O O Si Si O O Si O O Si O O O O O O O O O Si O Si Si O O O O Si Si O O Si Hf O O O Hf Hf O O O Hf O Hf O Hf Hf O O Hf Hf O O O O Hf O O O O Hf Hf O Hf Hf O O O O O O O O O Hf Hf Hf Hf O O O O O Hf O O Hf O O O O Hf O O O Hf Hf O O O Hf O O O O O O O W O O O O O W O O O O O O O W O O O O W W O O W Mo O Mo O", "tags": "10001011101011000110110111110011001110110101000100010101111001010000100011221212111121222222212221121212211211221112122212211111111212221122122111111111111111111111111111111111", "positions_angstrom": [[10.189, 3.119, 9.874], [0.514, 7.755, 8.158], [7.578, 5.099, 6.196], [5.448, 2.96, 7.551], [9.327, 7.092, 13.946], [6.96, 9.418, 5.979], [10.108, 4.634, 14.408], [9.161, 4.328, 10.312], [2.891, 0.384, 9.651], [1.35, 4.02, 5.612], [1.192, 6.645, 15.023], [0.034, 3.964, 6.596], [1.458, 1.107, 10.063], [3.139, 5.204, 16.207], [3.249, 5.728, 5.842], [6.077, 6.374, 8.45], [7.47, 6.648, 5.623], [9.676, 5.775, 9.721], [10.342, 1.498, 10.014], [3.808, 7.034, 6.606], [6.297, 3.108, 10.529], [7.643, 3.808, 9.951], [5.039, 7.69, 5.778], [9.411, 7.955, 12.586], [1.185, 5.045, 12.306], [8.058, 7.648, 11.753], [6.288, 1.493, 10.532], [4.174, 6.862, 13.062], [6.71, 7.757, 7.883], [0.316, 5.029, 7.788], [5.872, 0.083, 9.832], [2.694, 6.649, 15.637], [4.504, 6.445, 7.98], [2.979, 3.756, 7.683], [9.524, 9.509, 13.083], [4.277, 10.247, 10.316], [9.191, 4.419, 11.937], [4.164, 3.02, 8.508], [10.462, 4.127, 12.902], [5.78, 2.047, 18.642], [4.05, 3.232, 5.36], [1.718, 6.224, 9.928], [5.555, 2.891, 5.944], [10.166, 6.152, 14.94], [9.461, 0.794, 8.79], [3.743, 1.508, 8.916], [9.966, 0.881, 7.261], [6.544, 9.246, 10.46], [0.534, 10.145, 6.948], [2.902, 4.169, 6.092], [2.411, 9.718, 8.688], [6.24, 6.562, 10.068], [6.595, 4.036, 5.432], [6.302, 3.494, 12.126], [0.008, 2.388, 6.984], [3.708, 7.312, 14.558], [5.453, 7.588, 12.369], [0.275, 7.52, 11.79], [2.903, 7.019, 12.075], [0.559, 6.25, 8.799], [9.084, 4.483, 6.031], [6.551, 7.775, 11.154], [1.488, 8.949, 7.602], [4.892, 3.67, 9.847], [8.576, 0.774, 6.451], [6.12, 1.372, 5.769], [6.996, 5.216, 7.732], [7.029, 0.372, 6.705], [1.489, 6.453, 11.546], [2.605, 8.134, 6.716], [6.599, 0.377, 8.33], [6.583, 7.89, 6.259], [1.716, 1.9, 20.231], [3.207, 9.169, 22.047], [6.555, 5.554, 25.632], [1.636, 0.306, 23.826], [4.107, 3.678, 21.3], [2.747, 9.053, 24.108], [8.824, 1.688, 19.178], [9.413, 3.805, 23.628], [0.71, 1.896, 18.008], [9.743, 3.34, 18.247], [8.253, 2.244, 21.942], [9.817, 3.69, 21.561], [4.113, 2.056, 25.597], [10.025, 0.157, 18.331], [0.161, 0.303, 25.214], [4.166, 0.307, 23.632], [9.362, 2.056, 25.588], [2.75, 2.056, 24.117], [7.997, 5.554, 24.105], [9.36, 5.559, 25.584], [6.557, 9.049, 25.633], [3.156, 3.245, 19.449], [1.304, 2.054, 25.64], [5.412, 0.3, 25.217], [4.164, 3.803, 23.633], [0.466, 8.957, 21.975], [0.548, 4.469, 17.264], [6.883, 3.802, 23.826], [4.197, 7.525, 21.556], [5.41, 7.301, 25.211], [8.661, 0.356, 16.765], [5.411, 3.802, 25.218], [7.999, 2.053, 24.11], [0.05, 5.55, 21.767], [3.487, 5.566, 21.811], [1.634, 3.804, 23.827], [5.927, 4.216, 20.361], [5.679, 8.902, 21.615], [9.411, 7.303, 23.621], [6.883, 0.302, 23.823], [7.832, 5.418, 21.959], [3.429, 0.303, 17.33], [7.075, 2.268, 20.291], [0.158, 3.804, 25.216], [7.177, 8.884, 20.126], [2.747, 5.556, 24.111], [1.303, 5.556, 25.634], [9.415, 0.308, 23.626], [8.489, 4.097, 19.861], [4.161, 7.301, 23.627], [6.556, 2.05, 25.637], [4.748, 0.235, 21.619], [2.922, 2.108, 21.905], [0.323, 1.9, 21.782], [9.898, 0.003, 21.545], [0.814, 0.155, 19.96], [6.081, 3.153, 15.012], [9.351, 6.34, 16.357], [9.032, 9.67, 19.782], [0.158, 7.303, 25.208], [8.319, 8.96, 21.982], [1.63, 7.304, 23.816], [4.113, 9.052, 25.583], [7.997, 9.053, 24.103], [2.357, 3.862, 17.475], [6.653, 0.326, 20.527], [6.881, 7.303, 23.815], [1.305, 9.051, 25.633], [9.91, 7.377, 21.531], [9.362, 9.054, 25.578], [4.112, 5.556, 25.588], [2.485, 5.636, 18.831], [8.307, 3.026, 16.759], [0.353, 0.872, 14.932], [3.849, 0.57, 19.838], [9.637, 0.98, 11.367], [4.936, 0.479, 18.235], [5.984, 0.734, 16.487], [5.882, 6.851, 20.317], [2.516, 2.372, 16.127], [3.954, 2.453, 13.356], [0.518, 3.549, 19.916], [10.451, 0.666, 13.074], [6.52, 6.891, 15.754], [1.443, 0.078, 12.574], [8.426, 7.049, 20.09], [4.521, 5.272, 13.318], [7.164, 5.56, 18.239], [0.316, 2.571, 12.978], [5.466, 2.177, 21.666], [1.88, 0.611, 16.016], [5.647, 9.403, 18.639], [8.061, 1.339, 14.318], [0.942, 9.892, 17.085], [7.731, 8.311, 17.885], [7.675, 6.797, 17.007], [7.207, 5.589, 20.275], [2.535, 7.653, 16.954], [2.793, 10.259, 14.877], [7.566, 1.539, 15.971], [5.186, 3.568, 13.571], [3.354, 8.033, 19.718], [2.12, 7.304, 18.716], [0.552, 7.533, 19.474]]}, "structure_after_r2SCAN": {"cell_angstrom": [10.5, 10.5, 31.0], "elements": "O O Si O O O O Si Si O O Si O O O Si O O Si Si Si O O Si O O O Si O O Si Si O O O O O Si Si O O O Si Si O O Si O O Si O O O O O O O O O Si O Si Si O O O O Si Si O O Si Hf O O O Hf Hf O O O Hf O Hf O Hf Hf O O Hf Hf O O O O Hf O O O O Hf Hf O Hf Hf O O O O O O O O O Hf Hf Hf Hf O O O O O Hf O O Hf O O O O Hf O O O Hf Hf O O O Hf O O O O O O O W O O O O O W O O O O O O O W O O O O W W O O W Mo O Mo O", "tags": "10001011101011000110110111110011001110110101000100010101111001010000100011221212111121222222212221121212211211221112122212211111111212221122122111111111111111111111111111111111", "positions_angstrom": [[10.229, 3.111, 9.857], [0.514, 7.755, 8.158], [7.578, 5.099, 6.196], [5.448, 2.96, 7.551], [9.501, 7.054, 13.856], [6.96, 9.418, 5.979], [10.247, 4.623, 14.374], [9.198, 4.31, 10.304], [2.906, 0.376, 9.651], [1.35, 4.02, 5.612], [1.388, 6.63, 14.922], [0.034, 3.964, 6.596], [1.475, 1.1, 10.05], [3.394, 5.28, 16.13], [3.249, 5.728, 5.842], [6.077, 6.374, 8.45], [7.47, 6.648, 5.623], [9.702, 5.769, 9.731], [10.363, 1.489, 10.01], [3.808, 7.034, 6.606], [6.338, 3.1, 10.489], [7.689, 3.788, 9.902], [5.039, 7.69, 5.778], [9.552, 7.975, 12.537], [1.243, 5.054, 12.23], [8.198, 7.684, 11.689], [6.305, 1.489, 10.529], [4.325, 6.874, 13.014], [6.71, 7.757, 7.883], [0.316, 5.029, 7.788], [5.894, 0.076, 9.83], [2.88, 6.698, 15.559], [4.504, 6.445, 7.98], [2.979, 3.756, 7.683], [9.632, 9.507, 13.099], [4.299, 10.238, 10.302], [9.239, 4.395, 11.928], [4.164, 3.02, 8.508], [10.548, 4.124, 12.854], [6.12, 2.174, 18.55], [4.05, 3.232, 5.36], [1.768, 6.221, 9.872], [5.555, 2.891, 5.944], [10.358, 6.15, 14.871], [9.461, 0.794, 8.79], [3.743, 1.508, 8.916], [9.966, 0.881, 7.261], [6.604, 9.254, 10.439], [0.534, 10.145, 6.948], [2.902, 4.169, 6.092], [2.411, 9.718, 8.688], [6.307, 6.563, 10.06], [6.595, 4.036, 5.432], [6.401, 3.511, 12.076], [0.008, 2.388, 6.984], [3.856, 7.398, 14.476], [5.595, 7.616, 12.346], [0.428, 7.571, 11.735], [3.057, 6.935, 12.01], [0.559, 6.25, 8.799], [9.084, 4.483, 6.031], [6.673, 7.786, 11.122], [1.488, 8.949, 7.602], [4.921, 3.668, 9.837], [8.576, 0.774, 6.451], [6.12, 1.372, 5.769], [6.996, 5.216, 7.732], [7.029, 0.372, 6.705], [1.604, 6.455, 11.494], [2.605, 8.134, 6.716], [6.599, 0.377, 8.33], [6.583, 7.89, 6.259], [2.061, 2.031, 20.164], [3.556, 9.309, 21.94], [6.914, 5.697, 25.534], [1.995, 0.449, 23.728], [4.452, 3.821, 21.214], [3.106, 9.196, 24.01], [9.164, 1.816, 19.092], [9.771, 3.947, 23.53], [1.026, 2.046, 17.883], [10.045, 3.474, 18.146], [8.61, 2.385, 21.837], [10.174, 3.845, 21.46], [4.471, 2.199, 25.498], [10.368, 0.286, 18.24], [0.519, 0.446, 25.115], [4.525, 0.45, 23.534], [9.72, 2.198, 25.49], [3.108, 2.199, 24.019], [8.356, 5.696, 24.006], [9.718, 5.702, 25.486], [6.915, 9.192, 25.535], [3.497, 3.36, 19.368], [1.662, 2.197, 25.542], [5.77, 0.443, 25.119], [4.522, 3.946, 23.535], [0.795, 9.119, 21.884], [0.834, 4.608, 17.165], [7.241, 3.944, 23.727], [4.533, 7.661, 21.45], [5.769, 7.444, 25.113], [8.978, 0.46, 16.689], [5.769, 3.945, 25.12], [8.357, 2.196, 24.012], [0.406, 5.698, 21.666], [3.826, 5.704, 21.724], [1.992, 3.947, 23.729], [6.262, 4.357, 20.297], [6.019, 9.03, 21.508], [9.769, 7.446, 23.523], [7.242, 0.445, 23.725], [8.167, 5.564, 21.869], [3.774, 0.451, 17.208], [7.41, 2.401, 20.197], [0.517, 3.947, 25.118], [7.517, 9.025, 20.016], [3.106, 5.698, 24.012], [1.661, 5.699, 25.536], [9.773, 0.45, 23.528], [8.829, 4.249, 19.754], [4.52, 7.444, 23.528], [6.914, 2.193, 25.539], [5.098, 0.362, 21.53], [3.271, 2.249, 21.823], [0.678, 2.052, 21.709], [10.225, 0.16, 21.444], [1.14, 0.31, 19.865], [6.422, 3.196, 14.948], [9.582, 6.412, 16.296], [9.377, 9.788, 19.677], [0.517, 7.446, 25.11], [8.662, 9.099, 21.877], [1.988, 7.447, 23.718], [4.472, 9.194, 25.485], [8.356, 9.195, 24.004], [2.62, 3.948, 17.416], [7.004, 0.458, 20.443], [7.24, 7.446, 23.717], [1.663, 9.193, 25.535], [10.256, 7.532, 21.432], [9.721, 9.197, 25.48], [4.47, 5.699, 25.49], [2.761, 5.73, 18.758], [8.602, 3.118, 16.666], [0.613, 0.937, 14.878], [4.187, 0.696, 19.748], [9.677, 0.972, 11.368], [5.259, 0.61, 18.145], [6.323, 0.83, 16.389], [6.211, 6.979, 20.228], [2.801, 2.505, 16.0], [4.174, 2.485, 13.439], [0.852, 3.668, 19.802], [10.538, 0.684, 13.063], [6.754, 7.025, 15.684], [1.508, 0.075, 12.511], [8.761, 7.174, 19.986], [4.722, 5.312, 13.347], [7.402, 5.689, 18.152], [0.435, 2.579, 12.903], [5.805, 2.302, 21.563], [2.181, 0.748, 15.901], [5.967, 9.53, 18.547], [8.438, 1.393, 14.217], [1.303, 10.032, 17.026], [8.038, 8.442, 17.789], [7.918, 6.924, 16.924], [7.543, 5.73, 20.176], [2.714, 7.718, 16.854], [3.084, 10.396, 14.753], [7.897, 1.629, 15.869], [5.398, 3.613, 13.588], [3.696, 8.132, 19.597], [2.421, 7.403, 18.641], [0.865, 7.658, 19.416]]}, "run_times": ["melt and quench of 2 cells with the learned potential PET-MAD, 64 runs (176 atoms): 2,081 to 5,469 s each on 4 vCPUs (AMD EPYC, Intel Xeon).", "r²SCAN relaxation, 127 runs (176 atoms): 154 to 815 s each on 16 vCPUs (AMD EPYC, Intel Xeon).", "HSE06 single point, 4 runs (176 atoms): 682 to 804 s each on 16 vCPUs (AMD EPYC, Intel Xeon)."]}